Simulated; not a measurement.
{"formula": "Ag2OsCl4F2", "space_group": "C2/m", "property": "a calculation that gave no result", "of": {"calculation": "magnetocrystalline anisotropy", "settings": {"functional": "r2SCAN", "self-consistent": false}}, "method": {"name": "magnetocrystalline anisotropy, for the crystal as relaxed in r²SCAN+rVV10", "program": "dft"}, "notes": ["The remaining notes are on the crystal's structure and ground state.", "Without a U, the gap in r²SCAN+rVV10 of a compound with moments on an open d shell can be several times too narrow.", "With spin–orbit coupling a gap in r²SCAN+rVV10 is usually too narrow, so it needn't be nearer the real one than the gap without.", "The magnetic orders were compared without spin–orbit coupling, which is strong on Os, and can change which is lowest.", "r²SCAN+rVV10 can choose the wrong magnetic order, or give one to a crystal that really has none."], "structure": {"cell": {"a": 9.86, "b": 7.952, "c": 5.247, "beta": 97.7}, "sites": [["Ag", "4i", 0.3708, 0, 0.8581], ["Os", "2a", 0, 0, 0], ["Cl", "8j", 0.1357, 0.2012, 0.2361], ["F", "4i", 0.1228, 0, 0.7497]], "relaxed_in": "r²SCAN+rVV10", "starting_structure": "a calculated one from the Alexandria database"}, "ground_state": {"method": "r²SCAN+rVV10", "program": "dft", "energy_above_hull_meV_per_atom": 74, "magnetic_order": "antiferromagnetic"}, "notes_on_the_results": {"notes": ["The anisotropy is not settled, since second variation couldn't be solved, and self-consistent runs alone aren't made for an order of so low a symmetry. The finest k-mesh has 27 points, with a smearing of 0.05 eV."]}, "run_times": {"this_calculation": ["r²SCAN single point with force-theorem magnetic anisotropy, stopped by an error (18 atoms, 3×3×3 k-mesh, spin-polarised): 53 s on 16 vCPUs (Intel Xeon).", "r²SCAN single point (18 atoms, 3×3×3 k-mesh, spin-polarised): 29 s on 4 vCPUs (Intel Xeon).", "pymatgen, Ewald sums of magnetic dipoles: 1 s on 4 vCPUs (Intel Xeon).", "Together these used 16 vCPU-minutes."]}}